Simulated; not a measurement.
{"formula": "BaSn2Te3", "space_group": "C2/c", "property": "refractive index and optical absorption", "method": {"name": "r²SCAN+rVV10 by independent particles, moved to HSE06's gap, without excitons, local fields, phonons or spin–orbit coupling", "program": "dft", "known_error": "In our tests on 54 crystals with direct gaps over 1.2 eV, it missed the refractive index measured below the gap by 3% on average, while Abbe numbers were about a quarter too high, and absorption near the edge was often only half the measured."}, "notes": ["If p, d or f levels of Te form a band edge, spin–orbit coupling mixes them, which can brighten a weak or forbidden transition, though not one that parity forbids, and can shrink the spread between polarisations.", "The onsets share the error of HSE06's gap. In our tests on 150 semiconductors to which it gave 1 to 4 eV, HSE06 missed the measured gap by 0.3 eV on average, and was up to about 1 eV too narrow in ionic ones.", "Coordinates of k are in the reciprocal axes of the conventional cell.", "The remaining notes are on the crystal's structure and ground state.", "Without spin–orbit coupling, a narrow gap in r²SCAN+rVV10 of a compound of Sb, Te, Hg or Tl can be too wide as well as too narrow.", "With spin–orbit coupling a gap in r²SCAN+rVV10 is usually too narrow, so it needn't be nearer the real one than the gap without."], "caution": "Some of these results are doubtful; see the notes after them.", "values": {"refractive_index_at_long_wavelengths": 3.76, "electronic_permittivity": 14.1, "refractive_index_at_589_nm": 4.96, "refractive_index_at_589_nm_by_polarisation": {"along b": 4.02, "along c": 5.47, "perpendicular to the bc plane": 5.31}, "birefringence_at_long_wavelengths": 0.301, "birefringence_at_589_nm": 1.452, "abbe_number": null, "onset_of_direct_absorption_at_1_per_μm_eV": 1.39, "onset_above_band_gap_eV": 0.13, "onset_of_direct_absorption_at_10_per_μm_eV": 1.64, "direct_absorption_at_589_nm_per_μm": 32, "efficiency_of_an_ideal_solar_cell_0.5_μm_thick_by_direct_absorption_percent": 29.9}, "structure": {"cell": {"a": 14.81, "b": 6.715, "c": 9.277, "beta": 108.31}, "sites": [["Ba", "4e", 0, 0.0005, 0.25], ["Sn", "8f", 0.1631, 0.4735, 0.5821], ["Te", "4e", 0, 0.5001, 0.25], ["Te", "8f", 0.1809, 0.0252, 0.592]], "relaxed_in": "r²SCAN+rVV10", "starting_structure": "a calculated one from the Alexandria database"}, "ground_state": {"method": "r²SCAN+rVV10", "program": "dft", "energy_above_hull_meV_per_atom": 62, "magnetic_order": "none"}, "notes_on_the_results": {"notes": ["Every transition is moved up by 0.24 eV, which makes the least direct gap 1.27 eV, as in HSE06. That is also its band gap, to within 0.02 eV.", "The transition across r²SCAN+rVV10's least direct gap, at a point near k = (0, 0.55, 0), is weak: its Kane energy 2|p|²/m is 0.38 eV, as a mean over polarisations. The first transition at that point whose mean Kane energy is 1 eV or more lies 0.13 eV higher.", "Some polarisation reaches 1 per μm at 1.32 eV, and at 1.58 eV all of them do, a spread of 0.26 eV. The first polarisation lies along b and the last along c, 90° apart.", "Up to 8 eV, the mean ε₂, smoothed by 0.1 eV, has peaks of 23 at 2.4 eV and 22 at 3.2 eV.", "Light of 589 nm lies above the direct gap, so the index there is the real part of a complex one, which we haven't tested and which can change fast with the wavelength. The mean index doesn't rise from 656 nm to 486, where it is 5.11 and 3.96, so it has no Abbe number.", "Sunlight (AM1.5G) offers 37.1 mA/cm² above the band gap of 1.26 eV, of which a film 500 nm thick on a mirror, with no reflection at its front, absorbs 33.8. With only the radiative loss of a perfect absorber with that gap, a film's efficiency would be 29.9%.", "Spin–orbit coupling, which is left out, narrows the least direct gap by 0.14 eV, and may move the onsets by as much."]}, "run_times": {"this_property": ["HSE06 single point with band energies (12 atoms, 36 k-points, bands at 6 k-points): 32 s on 16 vCPUs (Intel Xeon).", "r²SCAN+rVV10 single point with independent-particle optics (12 atoms, 36 k-points, 171 bands, k·p interpolation between the k-points): 2.1 min on 4 vCPUs (Intel Xeon).", "r²SCAN+rVV10 single point with independent-particle optics (12 atoms, 36 k-points, 1 k-point for the optics, 31 empty bands): 64 s on 4 vCPUs (Intel Xeon).", "Together these used 21 vCPU-minutes."]}}